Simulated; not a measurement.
{"title": "On MgF₂(110), one Mg atom takes 1 tfac in exchange for the surface's halide", "sort": "ligand exchange", "process": "A model of a step in thermal atomic layer etching. Materials and reagents are varied systematically, so this pair needn't be a known or workable etch.", "surface": "MgF₂(110). The reacting atom is one of the top Mg atoms, chosen for its low coordination. It starts with 5 F as neighbours, of which no F is terminal.", "notation": "Each energy is that of its equation's right side less the left, so it's negative where energy is released. What isn't in square brackets is a gas. tfac is trifluoroacetylacetonate.", "series": [{"series": "On fluorides and fluorinated surfaces, a metal atom takes 1 tfac in exchange for the surface's halide", "what_changes": "the surface", "here": "MgF₂(110)"}, {"series": "On MgF₂(110), one Mg atom takes 1 of an anionic ligand in exchange for the surface's halide", "what_changes": "the ligand", "here": "tfac"}, {"series": "On MgF₂(110), one Mg atom takes one tfac after another", "what_changes": "their number", "here": 1}], "method": {"slab": "The slab was cut from the crystal, at r²SCAN+rVV10's lattice, as a stoichiometric and nonpolar one whose ending the learned potential PET-MAD chose. Both its sides were relaxed in r²SCAN+rVV10 before its lowest atoms were held. For this record DFT relaxed all but the 40 held atoms of the slab's 144 (Mg₄₈F₉₆), in a periodic cell of 13.02 by 13.78 Å at 62° (1.58 nm²) that is 30 Å high.", "dft": "Plane-wave PAW DFT in our DFT code, with a cutoff of 570 eV (around which the plane waves fade out), the Γ point alone, Gaussian smearing of 0.02 eV and a dipole correction. Each gas is one molecule in a box, at the same cutoff. Structures were converged on r²SCAN+rVV10's own forces, to 0.03 eV/Å unless a doubt says otherwise, by our optimiser, in which a learned potential only chooses the next point. Each energy is then a single point with a search for lower electronic states, magnetic ones included. The values in HSE06-D3(BJ), rev-vdW-DF2, RPBE and ωB97M-V are such single points on r²SCAN+rVV10's structures, and not those methods' own minima or saddles. RPBE has no dispersion term, so can put a state that dispersion binds, as it does a large adsorbed molecule, far too high.", "search": "Each changed surface was searched with the potential PET-MAD-S 1.6, learned from r²SCAN without spin, with D3(BJ) added, in 144 to 528 relaxations from random starts, short hot dynamics, ligands placed anew and hops of anions. Only forms in which every ligand is whole and bonded to the reacting atom, and no other metal atom has moved by over 1.6 Å, were counted. Those counts include a deeper search, from new starts and with more moves of anions, for the surface without its Mg atom and 2 F. The vacancy was also searched without the limit on moves. Molecules' shapes and spins were searched with the learned potential OrbMol-v2. DFT relaxed the lowest one or few of each, and its own lowest is given. A lower form may exist.", "crystal": "The bulk crystal is MgF₂ in the space group P4_2/mnm, relaxed in r²SCAN+rVV10, with a 5×5×7 mesh of k-points."}, "known_errors": ["This sort missed our check against the temperatures at which chlorosilanes and TiCl₄ begin to etch fluoride powders, which tests only an order. Over 17 cases, the energy of an atom's whole removal from one flat face in r²SCAN+rVV10 put 28 of 38 like pairs (74%) in the measured order, where the mark was 75% and chance gives 50%. Those cases rest on seven slabs, and no other ligand or sort of surface was tested.", "A search with twice the effort and another seed led DFT to a form of one of the changed surfaces over 0.1 eV lower in 11 of 46 repeated cases (by up to 1.33 eV). Those repeats were made without any deeper search. On halides, slabs with 1.5 to 2.1 times the atoms changed 12 cases' energies by 0.076 eV on average (2.1% of their mean size), and by at most 0.22. VASP, on the same structures and where it found the same total moments, changed 26 cases' energies by 0.035 eV on average (1.3% of their mean size), and by at most 0.18. A finer k-mesh changed 24 cases' energies by 0.007 eV on average (0.2% of their mean size), and by at most 0.08.", "With two or more ligands on the atom, one search alone can miss a far lower form. ", "Molecules and crystals passed our check of the changes between like cases, against measured or tabulated enthalpies, which include the vibrations that these energies lack. r²SCAN+rVV10's mean errors, with their shares of the enthalpies' mean size, were 0.17 eV (5%) for 19 sublimations of halides, 0.10 eV (9%) for 13 gaseous dimers and adducts, 0.31 eV (33%) for 9 gas reactions that each exchange two to four F for Cl (half of it from InF₃ alone) and 0.33 eV (35%) for 4 reactions that form gaseous acetylacetonates. In the first two groups its values mostly lie above the enthalpies. On r²SCAN+rVV10's structures the four shares were 4, 8, 50 and 52% in HSE06-D3(BJ); 11, 10, 39 and 46% in rev-vdW-DF2; 43, 42, 41 and 53% in RPBE; 4, 5, 35 and 24% in ωB97M-V.", "Energies are electronic ones, extrapolated to no smearing, with no zero-point, thermal or entropy terms and no spin–orbit coupling. They hold for this slab and coverage, and the slab's size wasn't varied for this case.", "These are differences between minima. No barrier was calculated, nor any decomposition of the ligands, and each gas is the one written molecule, though some would condense or form larger ones."], "values": [{"quantity": "energy to take up the last ligand from its acid", "definition": "[the starting surface] + Htfac → [the surface with 1 tfac on its Mg atom and 1 F fewer] + HF", "eV": {"r²SCAN+rVV10": -0.55, "HSE06-D3(BJ)": -0.55, "rev-vdW-DF2": -0.34, "RPBE": 0.43, "ωB97M-V": -0.64}, "agreement": "The 4 methods with dispersion agree on the sign, and span 0.30 eV, or 55% of r²SCAN+rVV10's value. RPBE, without dispersion, has the opposite sign to r²SCAN+rVV10."}, {"quantity": "energy for the atom to leave with its ligands", "definition": "[the surface with 1 tfac on its Mg atom and 1 F fewer] → [the surface without its Mg atom and 2 F] + MgF(tfac)", "eV": {"r²SCAN+rVV10": 5.9, "HSE06-D3(BJ)": 5.61, "rev-vdW-DF2": 5.04, "RPBE": 3.27, "ωB97M-V": 5.71}, "agreement": "The 4 methods with dispersion agree on the sign, and span 0.86 eV, or 15% of r²SCAN+rVV10's value. RPBE, without dispersion, has the same sign as r²SCAN+rVV10."}, {"quantity": "energy for the atom to leave as its plain halide", "definition": "[the starting surface] → [the surface without its Mg atom and 2 F] + MgF₂", "eV": {"r²SCAN+rVV10": 6.21, "HSE06-D3(BJ)": 5.95, "rev-vdW-DF2": 5.42, "RPBE": 4.37, "ωB97M-V": 5.95}, "agreement": "The 4 methods with dispersion agree on the sign, and span 0.79 eV, or 13% of r²SCAN+rVV10's value. RPBE, without dispersion, has the same sign as r²SCAN+rVV10."}, {"quantity": "energy of the whole removal from this site", "definition": "[the starting surface] + Htfac → [the surface without its Mg atom and 2 F] + MgF(tfac) + HF", "eV": {"r²SCAN+rVV10": 5.35, "HSE06-D3(BJ)": 5.06, "rev-vdW-DF2": 4.69, "RPBE": 3.7, "ωB97M-V": 5.06}, "agreement": "The 4 methods with dispersion agree on the sign, and span 0.66 eV, or 12% of r²SCAN+rVV10's value. RPBE, without dispersion, has the same sign as r²SCAN+rVV10."}, {"quantity": "energy of the vacancy's healing", "definition": "[the surface without its Mg atom and 2 F] → [the surface without its Mg atom and 2 F, with its other metal atoms free to change sites]", "eV": {"HSE06-D3(BJ)": -0.99, "rev-vdW-DF2": -1.0, "RPBE": -0.99, "ωB97M-V": -1.03}}, {"quantity": "energy of the whole removal from the bulk crystal", "definition": "[one Mg atom's share of the bulk crystal] + Htfac → MgF(tfac) + HF", "eV": {"r²SCAN+rVV10": 3.51, "HSE06-D3(BJ)": 3.34, "rev-vdW-DF2": 3.09, "RPBE": 2.37, "ωB97M-V": 3.29}, "agreement": "The 4 methods with dispersion agree on the sign, and span 0.42 eV, or 12% of r²SCAN+rVV10's value. RPBE, without dispersion, has the same sign as r²SCAN+rVV10."}], "notes": ["The energies of leaving and removal are to the vacancy at the atom's own site. Adding the energy of healing gives them once its neighbours have moved."], "states": {"about": "All of these are r²SCAN+rVV10's, unless a key names another method. An atom's number is its place in the cell, and a bonded neighbour is any atom within about 1.3 times the sum of the covalent radii. A slab's gap and edges are those of the whole thin slab at its k-points, surface states and underside included, so they aren't the material's own. Where a molecule has no bound empty level, its LUMO is a state of its box. The dipole is the whole cell's, and is positive where its positive end is on top. Numbers differ from state to state. Positions are those of the reacting atom, its ligands and their bonded neighbours, or of the atoms around a vacancy, with the vacuum along +z.", "each": [{"state": "the starting surface", "formula": "Mg₄₈F₉₆", "bonded_neighbours_Å": {"Mg47": "F111 1.91, F96 1.96, F128 1.96, F121 1.96, F118 1.96"}, "bonds_that_tie_it_to_the_surface_Å": {"Mg47": [1.91, 1.96, 1.96, 1.96, 1.96]}, "bader_charges_e": {"Mg47": 1.8}, "gap_eV": {"r²SCAN+rVV10": 6.8, "HSE06-D3(BJ)": 8.13}, "band_edges_from_the_vacuum_eV": {"r²SCAN+rVV10": {"highest_filled": -9.19, "lowest_empty": -2.39}, "HSE06-D3(BJ)": {"highest_filled": -10.33, "lowest_empty": -2.2}}, "dipole_e_Å": 0.01, "positions_Å": "Mg47 3.25 3.04 13.72; F96 2.03 4.55 13.90; F111 3.25 3.04 11.81; F118 4.48 1.52 13.90; F121 4.49 4.55 13.90; F128 2.03 1.52 13.91"}, {"state": "the surface with 1 tfac on its Mg atom and 1 F fewer", "formula": "Mg₄₈C₅H₄O₂F₉₈", "other_starts_relaxed_by_dft_lie_higher_by_eV": [0.23], "bonded_neighbours_Å": {"Mg47": "O153 1.99, F118 2.00, F121 2.00, F96 2.01, F128 2.01, F111 2.02"}, "bonds_that_tie_it_to_the_surface_Å": {"Mg47": [2.0, 2.0, 2.01, 2.01, 2.02]}, "ligands'_bonds_to_metal_atoms_Å": ["tfac: O144–Mg20 2.06, O144–Mg22 2.05, F148–Mg42 2.39, O153–Mg47 1.99"], "rise_from_its_starting_place_Å": 0.18, "bader_charges_e": {"Mg47": 1.8, "O144": -1.36, "O153": -1.29, "sum over the ligands": -0.88}, "gap_eV": {"r²SCAN+rVV10": 3.73, "HSE06-D3(BJ)": 4.64}, "band_edges_from_the_vacuum_eV": {"r²SCAN+rVV10": {"highest_filled": -6.9, "lowest_empty": -3.17}, "HSE06-D3(BJ)": {"highest_filled": -7.43, "lowest_empty": -2.79}}, "dipole_e_Å": 0.69, "positions_Å": "Mg20 0.01 1.47 13.78; Mg22 0.01 4.62 13.77; Mg42 -3.23 3.03 13.79; Mg47 3.20 3.03 13.90; F96 1.98 4.62 13.73; F111 3.27 3.04 11.88; F118 4.48 1.49 13.90; F121 4.47 4.58 13.92; F128 1.98 1.45 13.72; O144 -0.02 3.06 15.09; C145 -0.12 3.11 16.36; C146 -1.55 3.38 16.87; F147 -1.83 4.68 16.86; F148 -2.48 2.79 16.04; F149 -1.78 2.91 18.09; C150 0.88 3.02 17.29; C151 2.29 2.94 16.99; C152 3.23 2.84 18.15; O153 2.76 2.97 15.84; H154 0.61 3.04 18.33; H155 4.21 2.50 17.81; H156 3.35 3.84 18.58; H157 2.84 2.19 18.93"}, {"state": "Htfac", "formula": "C₅H₅O₂F₃", "bonded_neighbours_Å": {"H1": "O11 1.02"}, "bader_charges_e": {"H1": 0.65, "O11": -1.19}}, {"state": "HF", "formula": "HF", "bonded_neighbours_Å": {"H1": "F2 0.92"}, "bader_charges_e": {"H1": 0.72, "F2": -0.72}}, {"state": "the surface without its Mg atom and 2 F", "formula": "Mg₄₇F₉₄", "other_starts_relaxed_by_dft_lie_higher_by_eV": [0.09, 0.3], "bonded_neighbours_Å": {"F109": "Mg31 1.88, Mg29 1.89", "F94": "Mg47 1.87, Mg22 1.88", "F116": "Mg46 1.85, Mg34 1.88", "F125": "Mg20 1.86, Mg46 1.88", "Mg47": "F94 1.87, F131 1.89, F112 1.94, F97 2.03, F121 2.07", "Mg36": "F130 1.87, F131 1.88, F117 1.92, F119 2.04, F118 2.06", "Mg22": "F94 1.88, F127 1.89, F96 1.94, F126 1.98, F95 2.09", "Mg20": "F125 1.86, F133 1.90, F124 1.94, F126 1.99, F93 2.02"}, "gap_eV": {"r²SCAN+rVV10": 6.23, "HSE06-D3(BJ)": 7.53}, "dipole_e_Å": 0.28, "positions_Å": "Mg20 -0.02 1.34 13.72; Mg22 0.05 4.73 13.71; Mg36 6.48 4.38 13.76; Mg47 3.29 5.99 13.79; F94 1.91 4.73 13.98; F109 3.29 3.06 11.81; F116 4.62 1.34 13.96; F125 1.82 1.34 13.99"}, {"state": "MgF(tfac)", "formula": "MgC₅H₄O₂F₄", "other_starts_relaxed_by_dft_lie_higher_by_eV": [0.0], "bonded_neighbours_Å": {"Mg1": "F2 1.75, O12 1.93, O3 1.93"}, "bader_charges_e": {"Mg1": 1.77, "F2": -0.89, "O3": -1.3, "O12": -1.32}, "homo_lumo_gap_eV": {"r²SCAN+rVV10": 3.73, "HSE06-D3(BJ)": 4.56}, "positions_Å": "Mg1 10.08 9.95 7.14; F2 11.14 10.21 5.76; O3 8.34 9.15 7.37; C4 7.73 9.07 8.48; C5 6.37 8.38 8.37; F6 5.59 9.03 7.49; F7 5.71 8.32 9.53; F8 6.53 7.13 7.92; C9 8.16 9.52 9.72; C10 9.40 10.16 9.93; C11 9.78 10.60 11.31; O12 10.24 10.39 9.01; H13 7.51 9.37 10.57; H14 10.68 10.05 11.62; H15 8.99 10.43 12.04; H16 10.05 11.65 11.29"}, {"state": "MgF₂", "formula": "MgF₂", "bonded_neighbours_Å": {"Mg1": "F3 1.74, F2 1.74"}, "bader_charges_e": {"Mg1": 1.78, "F3": -0.89}}, {"state": "the surface without its Mg atom and 2 F, with its other metal atoms free to change sites", "formula": "Mg₄₇F₉₄", "bonded_neighbours_Å": {"Mg22": "F95 1.91, F110 1.92, F120 1.97, F117 1.98, F127 1.99", "F110": "Mg22 1.92, Mg29 1.98, Mg31 1.99", "F117": "Mg46 1.95, Mg22 1.98, Mg34 2.05", "F95": "Mg22 1.91, Mg47 1.91", "F127": "Mg46 1.99, Mg22 1.99, Mg20 2.01", "F120": "Mg22 1.97, Mg47 1.97, Mg36 1.98", "Mg20": "F94 1.87, F133 1.90, F126 1.96, F93 2.01, F127 2.01", "Mg24": "F97 1.87, F128 1.90, F100 1.96, F99 2.01, F98 2.01"}, "gap_eV": {"r²SCAN+rVV10": 6.66, "HSE06-D3(BJ)": 7.96}, "dipole_e_Å": 0.46}]}, "run_times": ["r²SCAN+rVV10 relaxation in our DFT code, with the learned potential PET-MAD choosing the steps, 7 runs (141 to 157 atoms): 34 to 418 s each on 16 vCPUs (AMD EPYC, Intel Xeon).", "r²SCAN+rVV10 single point in our DFT code, with a search for lower electronic states, 7 runs (141 to 157 atoms): 56 to 191 s each on 16 vCPUs (AMD EPYC, Intel Xeon).", "search for low forms with the learned potential PET-MAD and D3(BJ), 5 runs (141 to 157 atoms): 1,185 to 3,923 s each on 16 vCPUs (AMD EPYC, Intel Xeon).", "search for low forms with the learned potential PET-MAD and D3(BJ) (144 atoms): 3,133 s on 32 vCPUs (AMD EPYC).", "rev-vdW-DF2 single point in our DFT code, with a search for lower electronic states, 4 runs (141 to 157 atoms): 37 to 183 s each on 16 vCPUs (AMD EPYC, Intel Xeon).", "RPBE single point in our DFT code, with a search for lower electronic states, 4 runs (141 to 157 atoms): 31 to 96 s each on 16 vCPUs (AMD EPYC, AMD EPYC 9755).", "HSE06-D3(BJ) single point in our DFT code, with a search for lower electronic states (144 atoms): 17 s on one H100.", "ωB97M-V single point in our DFT code, with a search for lower electronic states, 3 runs (141 to 144 atoms): 32 to 34 s each on one H200.", "HSE06-D3(BJ) single point in our DFT code, with a search for lower electronic states (157 atoms): 790 s on 16 vCPUs (Intel Xeon).", "ωB97M-V single point in our DFT code, with a search for lower electronic states (157 atoms): 2,975 s on 16 vCPUs (Intel Xeon).", "search for a molecule's low forms with the learned potential OrbMol-v2, 4 runs (2 to 16 atoms): 16 to 101 s each on 8 vCPUs (AMD EPYC).", "r²SCAN+rVV10 relaxation of a molecule in our DFT code, with the learned potential OrbMol-v2 choosing the steps, 5 runs (2 to 16 atoms): 12 to 124 s each on 16 vCPUs (AMD EPYC, Intel Xeon).", "r²SCAN+rVV10 single point of a molecule in our DFT code, with a search for lower electronic states, 3 runs (15 to 16 atoms): 43 to 57 s each on 16 vCPUs (AMD EPYC, Intel Xeon 6975P-C).", "rev-vdW-DF2 single point of a molecule in our DFT code, with a search for lower electronic states, 2 runs (15 to 16 atoms): 20 to 44 s each on 16 vCPUs (AMD EPYC).", "RPBE single point of a molecule in our DFT code, with a search for lower electronic states, 2 runs (15 to 16 atoms): 10 to 19 s each on 16 vCPUs (AMD EPYC).", "HSE06-D3(BJ) single point of a molecule in our DFT code, with a search for lower electronic states (15 atoms): 19 s on one H200.", "ωB97M-V single point of a molecule in our DFT code, with a search for lower electronic states (15 atoms): 22 s on one H200.", "r²SCAN+rVV10 single point of a molecule in our DFT code, with a search for lower electronic states, 2 runs (2 to 3 atoms): 31 to 32 s each on 8 vCPUs (AMD EPYC).", "rev-vdW-DF2 single point of a molecule in our DFT code, with a search for lower electronic states, 2 runs (2 to 3 atoms): 17 to 18 s each on 8 vCPUs (AMD EPYC).", "RPBE single point of a molecule in our DFT code, with a search for lower electronic states, 2 runs (2 to 3 atoms): 9 to 12 s each on 8 vCPUs (AMD EPYC).", "HSE06-D3(BJ) single point of a molecule in our DFT code, with a search for lower electronic states, 2 runs (2 to 3 atoms): 19 to 21 s each on 8 vCPUs (AMD EPYC).", "ωB97M-V single point of a molecule in our DFT code, with a search for lower electronic states, 2 runs (2 to 3 atoms): 62 to 66 s each on 8 vCPUs (AMD EPYC).", "HSE06-D3(BJ) single point in our DFT code, with a search for lower electronic states, 2 runs (141 atoms): 14 to 17 s each on one H200.", "HSE06-D3(BJ) single point of a molecule in our DFT code, with a search for lower electronic states (16 atoms): 62 s on 16 vCPUs (Intel Xeon 6975P-C).", "ωB97M-V single point of a molecule in our DFT code, with a search for lower electronic states (16 atoms): 154 s on 16 vCPUs (AMD EPYC).", "r²SCAN+rVV10 single point of the bulk crystal in our DFT code, with a search for lower electronic states (6 atoms): 4 s on 16 vCPUs (AMD EPYC).", "rev-vdW-DF2 single point of the bulk crystal in our DFT code, with a search for lower electronic states (6 atoms): 4 s on 16 vCPUs (AMD EPYC).", "RPBE single point of the bulk crystal in our DFT code, with a search for lower electronic states (6 atoms): 3 s on 16 vCPUs (AMD EPYC).", "HSE06-D3(BJ) single point of the bulk crystal in our DFT code, with a search for lower electronic states (6 atoms): 53 s on 16 vCPUs (AMD EPYC).", "ωB97M-V single point of the bulk crystal in our DFT code, with a search for lower electronic states (6 atoms): 18 s on one H200."]}